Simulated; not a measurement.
{"formula": "YTeO3(NO3)", "space_group": "Cmce", "property": "dielectric response", "method": {"name": "r²SCAN perturbation theory for the field, and r²SCAN+rVV10 finite displacements for the vibrations, at 0 K", "program": "dft", "known_error": "In our tests against measurements, in r²SCAN, electronic permittivities of main-group and closed-shell compounds were typically 4% too high (65 crystals), and static ones under 20 were 4% off (85, mostly measured at room temperature)."}, "notes": ["The indices and the reflectance, at normal incidence, hold well below the gap and above the vibrations, and the polarisability is by Clausius and Mossotti's relation. A single permittivity is a mean over directions, and the single index and the reflectance follow from the mean electronic permittivity. The principal indices are listed lowest first, and the birefringence is their spread.", "Tensors have x along a and y in the plane of a and b, and a Born tensor is that of the atom at its site's listed position, with a row for each direction of the field. An element's sites are numbered in the structure's order.", "The listed frequencies are harmonic, at Γ and transverse, with each degenerate set given once. Stability away from Γ wasn't calculated.", "The values leave out spin–orbit coupling.", "The remaining notes are on the crystal's structure and ground state.", "The gap in r²SCAN+rVV10 is typically 20 to 30% too narrow, by our tests."], "values": {"static_permittivity": 9.46, "electronic_permittivity": 3.3, "ionic_permittivity": 6.16, "refractive_index": 1.82, "principal_refractive_indices": [1.778, 1.82, 1.848], "birefringence": 0.07, "reflectance_below_the_gap": 0.084, "electronic_polarisability_Å3_per_formula_unit": 13.3, "static_permittivity_tensor": [[14.9, 0, 0], [0, 5.47, 0], [0, 0, 7.98]], "electronic_permittivity_tensor": [[3.42, 0, 0], [0, 3.16, 0], [0, 0, 3.31]], "born_charges_e": [{"site": "Y", "mean": 3.76, "tensor": [[3.87, 0, 0], [0, 3.34, -0.28], [0, 0.68, 4.07]]}, {"site": "N", "mean": 1.92, "tensor": [[0.12, 0, 0], [0, 3.08, -0.47], [0, 0.09, 2.57]]}, {"site": "Te", "mean": 4.06, "tensor": [[6.27, 0, -0.99], [0, 2.56, 0], [-0.44, 0, 3.36]]}, {"site": "O1", "mean": -0.96, "tensor": [[-0.34, 0, 0], [0, -1.31, 0.73], [0, 0.47, -1.24]]}, {"site": "O2", "mean": -1.03, "tensor": [[-0.33, 0, 0], [0, -1.04, -0.04], [0, -0.04, -1.71]]}, {"site": "O3", "mean": -2.47, "tensor": [[-4.58, 0, 0], [0, -1.28, -0.26], [0, -0.56, -1.54]]}, {"site": "O4", "mean": -1.31, "tensor": [[-0.38, 0, 0], [0, -2.26, -0.18], [0, -0.32, -1.28]]}, {"site": "O5", "mean": -1.99, "tensor": [[-2.32, 0.4, -0.1], [0.23, -1.54, 0.44], [-0.16, 1.24, -2.11]]}], "infrared_active_frequencies_cm-1": [59, 74, 98, 127, 127, 137, 138, 148, 158, 166, 181, 184, 198, 205, 225, 240, 245, 262, 276, 283, 316, 319, 406, 411, 523, 562, 586, 661, 664, 709, 711, 732, 770, 776, 800, 1040, 1041, 1293, 1299, 1525, 1538], "permittivity_that_each_adds": [0.23, 0.14, 0.69, 0.07, 0.17, 0.21, 0.02, 0.07, 0.04, 0.27, 0.1, 0.13, 0.05, 0.07, 0.05, 0.0, 0.0, 0.08, 0.11, 0.13, 2.51, 0.06, 0.13, 0.14, 0.18, 0.02, 0.16, 0.14, 0.0, 0.0, 0.0, 0.07, 0.01, 0.0, 0.0, 0.0, 0.02, 0.01, 0.05, 0.02, 0.03], "other_optical_frequencies_cm-1": [60, 69, 72, 84, 89, 90, 94, 96, 99, 109, 123, 125, 128, 129, 141, 142, 151, 153, 164, 165, 167, 169, 177, 184, 200, 212, 218, 232, 251, 253, 253, 265, 276, 296, 299, 310, 314, 409, 413, 420, 436, 497, 528, 601, 605, 642, 708, 710, 713, 740, 762, 773, 782, 783, 793, 799, 806, 806, 1043, 1048, 1297, 1308, 1542, 1554], "highest_polar_longitudinal_frequency_cm-1": 1562}, "structure": {"cell": {"a": 7.671, "b": 15.312, "c": 8.726}, "sites": [["Y", "8f", 0, 0.227, 0.0066], ["N", "8f", 0, 0.1015, 0.2616], ["Te", "8e", 0.25, 0.3952, 0.25], ["O", "8f", 0, 0.053, 0.3714], ["O", "8f", 0, 0.0761, 0.1249], ["O", "8f", 0, 0.1335, 0.8044], ["O", "8f", 0, 0.1859, 0.2783], ["O", "16g", 0.219, 0.1817, 0.5819]], "relaxed_in": "r²SCAN+rVV10", "starting_structure": "a calculated one from the Open Quantum Materials Database"}, "ground_state": {"method": "r²SCAN+rVV10", "program": "dft", "energy_above_hull_meV_per_atom": 20, "magnetic_order": "none"}, "notes_on_the_results": {"notes": ["Light that passes straight through the layers has indices of 1.820 and 1.848, which differ by 0.028.", "For a field straight across the layers the static permittivity is 5.47. Of the 6.16 that the ions add to the mean permittivity, 2.51 comes from the vibration at 316 cm⁻¹ (kinetic energy 83% O and 12% Y) and 0.69 from that at 98 cm⁻¹ (74% O, 12% Te and 10% N). The lowest vibration that adds 0.1 or more is at 59 cm⁻¹ (42% Y, 32% O and 20% Te), and adds 0.23. The polar vibrations' mean frequency, weighted by what each adds and taken over inverse squares, is 157 cm⁻¹.", "The lowest optical vibration's kinetic energy is 42% Y, 32% O and 20% Te, and the highest one's 68% N and 32% O.", "The structure's symmetry forbids piezoelectricity."]}, "run_times": {"this_property": ["r²SCAN+rVV10 finite-difference Γ-point phonons with their ground state (36 atoms, 3×3×3 k-mesh): 5.8 min on 16 vCPUs (Intel Xeon).", "r²SCAN DFPT permittivity and Born charges with their ground state (36 atoms, 3×3×3 k-mesh, further k-points of its own for the field's response): 38 s on 16 vCPUs (AMD EPYC).", "Together these used 1.7 vCPU-hours."]}}